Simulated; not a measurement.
{"formula": "Cu2CdGeSe2S2", "space_group": "Fmm2", "property": "point defect", "of": {"defect": "interstitial H"}, "method": {"name": "r²SCAN supercell at one k-point, searched from several starting structures in PBEsol, corrected for its size, and set against HSE06's band edges", "program": "VASP 6.6.1, with our DFT code for the band edges and the permittivity, and pydefect 0.10.1 for the correction", "known_error": "Hydrogen's levels were 0.07 eV from measured ones on average in eight semiconductors; formation energies were 0.5 eV off for Schottky and Frenkel pairs, nearly all in halides, and a like calculation of neutral oxygen vacancies was 0.8 eV off."}, "notes": ["H₂ is taken as no richer than at 1000 K and 1 bar, and all else is at 0 K. Steam and hydrogen's other gaseous compounds are counted only as solids at 0 K, so in a crystal that hydrogen reduces easily the true formation energy is higher.", "Only its likeliest places were calculated, so a lower one may have been missed. Only the nearest neighbours are listed, so longer bonds may be left out.", "The remaining notes are on the crystal's structure and ground state.", "r²SCAN puts Cu's and Ag's filled d levels too high, so such a compound's gap is typically 0.6 to 1.1 eV too narrow, and can close."], "caution": "Some of these results are doubtful; see the notes after them.", "structure": {"cell": {"a": 7.944, "b": 7.976, "c": 10.792}, "sites": [["Cu", "8b", 0.25, 0.25, 0], ["Cd", "4a", 0, 0, 0.228], ["Ge", "4a", 0, 0, 0.7329], ["Se", "8c", 0, 0.2324, 0.8714], ["S", "8d", 0.2248, 0, 0.6024]], "relaxed_in": "r²SCAN", "starting_structure": "a calculated one from the Open Quantum Materials Database"}, "values": {"host_band_gap_eV": 1.22, "stable_charges": [1, -1], "transition_levels": [{"charges": "+1/-1", "above_valence_band_eV": 1.03, "below_conduction_band_eV": 0.18}], "formation_energy_with_fermi_level_at_valence_band_top_eV": {"+1": 0.86, "-1": 2.93}, "formation_energy_with_fermi_level_in_mid_gap_eV": 1.47, "growth_for_these_energies": {"favours_the_defect": "most", "chemical_potentials_from_elements_at_0_K_eV": {"H": -0.71}, "in_equilibrium_with": ["H₂ gas at 1000 K and 1 bar"]}}, "ground_state": {"method": "r²SCAN", "program": "our DFT code", "energy_above_hull_meV_per_atom": 16, "magnetic_order": "none"}, "notes_on_the_results": {"notes": ["Charges from +1 to −1 were calculated, in a supercell of 48 atoms whose images lie 10.4 Å apart. There, at one mean-value k-point, away from Γ, VASP relaxed twelve defect structures with PBEsol, and then, with r²SCAN, the best at each charge that the defect held. A relaxation stops, often at its first step in the second functional, once it is predicted to gain under 4 meV more in the first or 8 meV in the second, and that gain is counted. One that runs out of steps may have up to 50 meV left. The size correction (after Kumagai and Oba) uses a static permittivity of 11.3 to 11.8 by axis, from our DFT code's perturbation theory with r²SCAN. That functional gives this crystal a direct gap of only 0.48 eV, so the permittivity is a rough one, from a coarse k-mesh that avoids the points of high symmetry.", "Aligned by the mean electrostatic potential, HSE06's valence-band top lies 0.59 eV below r²SCAN's, and its conduction-band bottom 0.14 eV above r²SCAN's, whose gap is 0.49 eV with the supercell's settings. Unless it is said below, a deep level stays put while those edges move, so its depth changes by that edge's shift.", "The level (+1/−1) takes more than one electron at once (negative U), and there the charge 0 lies 0.17 eV higher by a hydrogen-like estimate.", "At a charge of +1, it has 1 S at 1.39 Å, and one Cu atom has moved 0.7 Å away from it. At a charge of −1, it has 1 Ge at 1.57 Å."]}, "run_times": {"this_property": ["Our DFT code, r²SCAN single point (8 atoms, 4×4×4 k-mesh): 10 s on 4 vCPUs (Intel Xeon).", "Our DFT code, HSE06 single point with band energies (8 atoms, 5×5×5 k-mesh, bands at 2 k-points): 1.7 min on 16 vCPUs (Intel Xeon).", "Our DFT code, r²SCAN single point with band energies (8 atoms, 5×5×5 k-mesh, bands at 4 k-points): 13 s on 4 vCPUs (Intel Xeon).", "Our DFT code, r²SCAN DFPT permittivity and Born charges with their ground state (8 atoms, 4×4×4 k-mesh): 14 min on 4 vCPUs (Intel Xeon).", "Our DFT code, r²SCAN DFPT Γ-point phonons with their ground state (8 atoms, 4×4×4 k-mesh): 67 s on 16 vCPUs (Intel Xeon).", "pydefect, finite-size charge corrections, 12 runs: 2 to 3 s each on 4 vCPUs, summing to 25 s.", "Its runs, timed or not, include those on the perfect crystal, and any on an element, but not those behind its hull of competing phases."]}}